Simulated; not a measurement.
{"formula": "HfO2", "space_group": "P2_1/c", "property": "relaxed structure and ground state", "method": {"name": "revPBE", "program": "dft", "in_general": "The crystal is relaxed with density functional theory in a plane-wave PAW code, using revPBE, a GGA functional, with spin. DFT starts from a learned potential's guess (PET-MAD or PET-OMat) where that lies near the starting structure, and from the starting structure too where the guess goes far. A few collinear magnetic orders are tried wherever a moment survives, and the relaxation keeps the starting symmetry unless such an order lowers it. All this is at 0 K, for perfectly ordered crystals, without zero-point energy, spin–orbit coupling, a Hubbard U or long-range dispersion forces."}, "structure": {"cell": {"a": 5.192, "b": 5.233, "c": 5.388, "beta": 99.69}, "sites": [["Hf", "4e", 0.2249, 0.0433, 0.2915], ["O", "4e", 0.0497, 0.7431, 0.5253], ["O", "4e", 0.4343, 0.1742, 0.6488]], "relaxed_in": "revPBE", "starting_structure": "a measured one from the Crystallography Open Database", "before_relaxation": {"space_group": "P2_1/c", "cell": {"a": 5.118, "b": 5.186, "c": 5.284, "beta": 99.35}, "sites": [["Hf", "4e", 0.2245, 0.0397, 0.292], ["O", "4e", 0.0513, 0.7419, 0.5199], ["O", "4e", 0.4258, 0.1684, 0.6533]]}}, "values": {"volume_Å3_per_atom": 12.03, "density_g_per_cm3": 9.69, "formation_energy_eV_per_atom": -3.286, "band_gap_eV": 4.1, "least_direct_gap_eV": 4.16, "magnetic_order": "none"}, "measured": ["Measured at an unlisted temperature: a = 5.118 Å, b = 5.186 Å, c = 5.284 Å and β = 99.35° (Journal of Solid State Chemistry 179, 512, 2006; COD 1528988). The relaxed volume is 4.3% larger. In the measured cell, the relaxed fractional coordinates put every atom within 0.07 Å of its measured place."], "notes_on_the_results": {"notes": ["Relaxed HfO₂: space group P2_1/c, 12 atoms in the primitive cell, 12.03 Å³ per atom, 9.69 g/cm³", "Neighbours: Hf has 7 O at 2.06 to 2.30 Å. O1 has 4 Hf (2 at 2.17, 1 at 2.28 and 1 at 2.30 Å). O2 has 3 Hf (1 at 2.06, 1 at 2.08 and 1 at 2.16 Å). The shortest Hf–Hf distance is 3.35 Å.", "Formation energy: −3.286 eV per atom, from hcp Hf (space group P6_3/mmc) and O₂ molecules.", "Magnetism: no moments survive from a start with parallel spins.", "Band gap (revPBE): 4.10 eV, indirect, from Γ to the zone-boundary point k = (0.5, 0, 0). The least direct gap is 4.16 eV, at a point near k = (0.44, 0, 0.11). Here k is in the reciprocal axes of the conventional cell."]}, "run_times": {"this_calculation": ["revPBE single point, 2 runs (12 atoms): 17 s (280 k-points) and 23 s (72 k-points, spin-polarised) on 4 vCPUs (Intel Xeon).", "revPBE relaxation (12 atoms, 72 k-points, 8 steps): 54 s on 4 vCPUs (Intel Xeon).", "revPBE single point with band energies, 3 runs (12 atoms, 72 k-points): from 10 s (bands at 31 k-points) to 21 s (bands at 134 k-points) on 4 vCPUs (Intel Xeon), summing to 42 s.", "Together these used 9.1 vCPU-minutes."]}}